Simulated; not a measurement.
{"formula": "CaPb3Br8", "space_group": "R-3m", "property": "spin–orbit splittings at the band edges", "method": {"name": "r²SCAN with spin–orbit coupling", "program": "dft", "known_error": "In our tests on 11 semiconductors with no atom heavier than tellurium, r²SCAN's split-off energies were typically 5% under the measured ones (in Carrier and Wei, arXiv:cond-mat/0403409), while its gaps are usually too narrow, and its spin splittings have had only one test against measurement (Sakano et al., arXiv:1205.3005)."}, "notes": ["The bands, and so the gap, were made self-consistent with spin–orbit coupling, with no atom moved.", "The crystal has an inversion, which with time reversal keeps every level twofold, so no band's spins are split.", "The ground state's gap with the coupling is from another run, whose band edges were sought in another way.", "Coordinates of k are in the reciprocal axes of the conventional cell.", "The remaining notes are on the crystal's structure and ground state.", "Without spin–orbit coupling, the gap in r²SCAN+rVV10 of a halide of Tl or Pb is typically about 10% too narrow.", "With spin–orbit coupling a gap in r²SCAN+rVV10 is usually too narrow, so it needn't be nearer the real one than the gap without."], "structure": {"cell": {"a": 4.352, "c": 75.454}, "sites": [["Ca", "3a", 0, 0, 0], ["Pb", "3b", 0, 0, 0.5], ["Pb", "6c", 0, 0, 0.4156], ["Br", "6c", 0, 0, 0.0597], ["Br", "6c", 0, 0, 0.1441], ["Br", "6c", 0, 0, 0.2285], ["Br", "6c", 0, 0, 0.3136]], "relaxed_in": "r²SCAN+rVV10", "starting_structure": "a calculated one, made by putting other elements into a structure from the Materials Project or the Crystallography Open Database and relaxing it with the learned potential PET-OMat"}, "values": {"r²SCAN_gap_without_the_coupling_eV": 3.01, "r²SCAN_gap_with_the_coupling_eV": 2.45, "valence_top_at": "zone-boundary point k = (0, 0, 1.5)", "conduction_bottom_at": "zone-boundary point k = (0, 0, 1.5)", "valence_spin_splitting_meV": 0, "valence_spin_splitting_coefficient_α_eV_Å": 0, "conduction_spin_splitting_meV": 0, "conduction_spin_splitting_coefficient_α_eV_Å": 0}, "ground_state": {"method": "r²SCAN+rVV10", "program": "dft", "energy_above_hull_meV_per_atom": 34, "magnetic_order": "none"}, "notes_on_the_results": {"notes": ["Without the coupling, the conduction edge at the zone-boundary point k = (0, 0, 1.5) has three levels within 217 meV. With it, the second pair of levels there lies 98 meV higher than the first, and the third 178 meV higher. The closest fit to one threefold level has a split-off energy of under 1 meV. That doesn't count as a value, since the fit misses one of the levels by 21 meV.", "Without the coupling, the valence edge isn't a threefold level that lies clear of the other bands, so it gets no split-off energy."]}, "run_times": {"this_property": ["r²SCAN single point, 2 runs (12 atoms): 8 s (49 k-points) and 19 s (121 k-points) on 4 vCPUs (Intel Xeon).", "r²SCAN single point with band energies, 3 runs (12 atoms, 49 k-points): from 9 s (bands at 8 k-points) to 17 s (bands at 30 k-points) on 4 vCPUs (Intel Xeon), summing to 39 s.", "r²SCAN+SOC single point with band energies (12 atoms, 49 k-points, with a search for the band edges over many further k-points): 19 s on 16 vCPUs (Intel Xeon).", "Together these used 9.5 vCPU-minutes."]}}